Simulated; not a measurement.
{"conductor": "Rh (fcc)", "boundary": "Σ31 (651)[-111] symmetric tilt boundary", "disorientation_deg": 17.9, "series": ["The resistance of grain boundaries in Rh (fcc): symmetric tilt about [-111]", "The resistance of the Σ31 (651)[-111] symmetric tilt boundary in cubic conductors"], "method": "Landauer transmission at zero bias between two semi-infinite perfect crystals, from plane-wave PAW DFT in our DFT code, in r²SCAN, PBEsol and LAK (the meta-GGA of Lebeda, Aschebrock and Kümmel), all on one structure. The junction's potential comes from a slab of 224 atoms, with about 15 Å or more of each crystal, k-points that span 38 Å or more, a Gaussian smearing of 0.1 eV and no search for lower electronic states. In r²SCAN and PBEsol the program then solved that slab again with Fermi–Dirac occupations at 300 K, on k-points that it chose for an error of 1% in the resistance (112 inequivalent ones in r²SCAN, where the table of runs counts the first run's). Each crystal's potential comes from a bulk run of its own. The plane waves fade out smoothly around 450 eV in r²SCAN, 360 eV in PBEsol and 570 eV in LAK. The conductance per area, G, is averaged over the electrons' energies at 300 K, with the atoms at rest, and is summed over 259 inequivalent k-points in r²SCAN, which the program refined. With G₁ and G₂ the perfect crystals' ballistic conductances, the specific resistance is 1/G − (1/G₁ + 1/G₂)/2, a formula that takes the arriving electrons' directions to be randomised. 1 fΩ m² is 10⁻¹⁵ Ω m². In LAK we left out the program's second self-consistent run, at 300 K and on refined k-points.", "structure_found_by": "The clean boundary is flat, ordered and at 0 K. 1,145 trials on interatomic potentials, ranked by the learned potential PET-MAD, proposed its forms. r²SCAN relaxed the best in a periodic bicrystal, whose boundaries are about 12 Å apart, and this is the lowest that ended soundly, or the simplest that ties with it. It was then set between two perfect crystals at r²SCAN's lattice, which were held at the offset of that bicrystal's grains, and r²SCAN relaxed the 24 Å between them again, in a slab with about 7 Å or more of each.", "tests": "On 15 ordered grain boundaries in 11 conductors, 25 Å of each crystal in the slab changed the resistance by at most 0.5%. Relaxing a region about 10 Å thicker around each of those boundaries changed its resistance by at most 2%. As a second code, SIESTA with TBtrans repeated 200 of our smaller ordered boundaries in PBEsol, on the same structures and by the same formula. Of those, 95 had a guest, and 183 were drawn at random. It gave no result on 2 more. Our DFT code's whole resistance differed from SIESTA's by a median 1.3%, and by at most 20%.", "lab_check": "This method missed its lab check. As a share of what measured polycrystals show for each boundary crossed, which is itself uncertain by up to twofold, the median resistance of clean coincidence boundaries was about 90% in Al, 20% in Cu and 20% in Ni. Against less certain measurements it was about 50% in Au and 80% in Mo. Aluminium's coherent twin resisted 9 times as much as in its one measurement, in each of two programs. Earlier studies by this method missed too, as real boundaries in bulk metals resisted more than the calculated ones.", "doubts": ["Some of these results are doubtful; see the notes after them."], "results": {"r²SCAN": {"specific_resistance_fOhm_m2": 0.33, "conductance_per_fOhm_m2": 1.313, "perfect_crystal's_ballistic_conductance_per_fOhm_m2": 2.32, "percent_of_channels_reflected": 43.4, "program's_estimate_of_the_k_sum's_error_in_the_conductance_percent": 0.9}, "PBEsol": {"specific_resistance_fOhm_m2": 0.336, "conductance_per_fOhm_m2": 1.299, "perfect_crystal's_ballistic_conductance_per_fOhm_m2": 2.3, "percent_of_channels_reflected": 43.6, "program's_estimate_of_the_k_sum's_error_in_the_conductance_percent": 0.9}, "LAK": {"specific_resistance_fOhm_m2": 0.321, "conductance_per_fOhm_m2": 1.336, "perfect_crystal's_ballistic_conductance_per_fOhm_m2": 2.34, "percent_of_channels_reflected": 42.9, "program's_estimate_of_the_k_sum's_error_in_the_conductance_percent": 0.9}}, "range_across_methods_as_percent_of_their_mean": 4.4, "resistivity_that_one_such_boundary_across_a_line_every_10_nm_would_add_uOhm_cm": {"r²SCAN": 3.3, "PBEsol": 3.36, "LAK": 3.21}, "copper_calculated_likewise": {"boundary": "Σ31 (651)[-111] symmetric tilt boundary", "specific_resistance_fOhm_m2": {"r²SCAN": 0.0933, "PBEsol": 0.0928, "LAK": 0.0949}, "this_boundary's_over_that": {"r²SCAN": 3.5, "PBEsol": 3.6, "LAK": 3.4}}, "the_boundary": {"about": "In r²SCAN, for the clean boundary in the periodic bicrystal. A bond joins atoms within 3.24 Å. An atom is disturbed if its neighbours lie, as a root mean square, over a tenth of the shortest bond from their places in either grain.", "lattice_constants_A": [3.801, 3.801, 3.801], "energy_J_m2": 1.428, "excess_volume_A3_per_A2": 0.28, "repeat's_area_A2": 56.9, "the_boundary's_plane_is": "a mirror", "disturbed_atoms_per_nm2": 31.7, "net_bonds_missing_per_nm2": 17.6, "shortest_distances_A": {"bicrystal": {"Rh–Rh": 2.44}, "bulk": {"Rh–Rh": 2.69}}}, "its_electrons": {"method": "r²SCAN", "percent_reflected_at_0.15_eV_below_the_Fermi_level_at_it_and_0.15_eV_above": [43, 44, 43], "least_and_most_Bader_charge_e": {"between_the_crystals": {"Rh": [-0.02, 0.02]}, "in_the_lower_crystal": {"Rh": 0.0}}}, "structure": {"repeat_in_the_plane_A": [[6.5829, 0.0, 0.0], [-2.1943, 8.6389, 0.0]], "lower_crystal": {"fills_the_heights_below_A": -0.104, "vectors_A": [[-6.5829, 0.0, 0.0], [2.1943, -8.6389, 0.0], [-2.1943, 1.5327, 0.2413]], "atoms_A": [["Rh", 0.0, 0.0, 6.05]]}, "atoms_between_A": [["Rh", 4.386, 4.878, 0.011], ["Rh", 2.189, 6.41, 0.244], ["Rh", -0.003, 7.946, 0.488], ["Rh", -0.002, 0.841, 0.737], ["Rh", 4.384, 2.371, 0.994], ["Rh", 2.191, 3.899, 1.231], ["Rh", -0.005, 5.429, 1.461], ["Rh", 4.384, 6.967, 1.697], ["Rh", 2.196, 8.504, 1.936], ["Rh", 2.194, 1.392, 2.193], ["Rh", -0.001, 2.921, 2.437], ["Rh", 4.384, 4.456, 2.667], ["Rh", 2.191, 5.989, 2.891], ["Rh", 0.003, 7.525, 3.128], ["Rh", 0.005, 0.417, 3.401], ["Rh", 4.391, 1.948, 3.656], ["Rh", 2.19, 3.476, 3.891], ["Rh", -0.008, 5.009, 4.107], ["Rh", 4.388, 6.548, 4.335], ["Rh", 2.198, 8.083, 4.572], ["Rh", 2.2, 0.97, 4.86], ["Rh", 0.0, 2.501, 5.113], ["Rh", 4.378, 4.034, 5.33], ["Rh", 2.185, 5.573, 5.536], ["Rh", 0.0, 7.111, 5.762], ["Rh", 0.009, 0.004, 6.06], ["Rh", 4.396, 1.538, 6.325], ["Rh", 2.189, 3.054, 6.552], ["Rh", -0.015, 4.588, 6.754], ["Rh", 4.386, 6.143, 6.971], ["Rh", 2.207, 7.68, 7.188], ["Rh", 2.21, 0.566, 7.534], ["Rh", 0.003, 2.073, 7.801], ["Rh", 4.382, 3.602, 7.994], ["Rh", 2.183, 5.141, 8.161], ["Rh", -0.022, 6.702, 8.361], ["Rh", 4.403, 8.237, 8.771], ["Rh", 4.409, 1.116, 9.057], ["Rh", 2.194, 2.618, 9.242], ["Rh", -0.01, 4.143, 9.418], ["Rh", 4.375, 5.716, 9.56], ["Rh", 2.156, 7.259, 9.707], ["Rh", 2.228, 0.189, 10.283], ["Rh", 0.01, 1.637, 10.57], ["Rh", 4.381, 3.179, 10.723], ["Rh", 2.19, 4.732, 10.789], ["Rh", 0.011, 6.305, 10.878], ["Rh", -1.752, 8.096, 12.101], ["Rh", 4.445, 0.88, 12.101], ["Rh", 2.205, 2.245, 12.101], ["Rh", 0.012, 3.872, 12.101], ["Rh", 4.42, 5.43, 12.101], ["Rh", 2.437, 7.008, 12.101], ["Rh", 0.011, 6.305, 13.324], ["Rh", 2.19, 4.732, 13.412], ["Rh", 4.381, 3.179, 13.479], ["Rh", 0.01, 1.637, 13.632], ["Rh", 2.228, 0.189, 13.918], ["Rh", 2.156, 7.259, 14.495], ["Rh", 4.375, 5.716, 14.642], ["Rh", -0.01, 4.143, 14.784], ["Rh", 2.194, 2.618, 14.96], ["Rh", 4.409, 1.116, 15.145], ["Rh", 4.403, 8.237, 15.431], ["Rh", -0.022, 6.702, 15.841], ["Rh", 2.183, 5.141, 16.041], ["Rh", 4.382, 3.602, 16.208], ["Rh", 0.003, 2.073, 16.401], ["Rh", 2.21, 0.566, 16.667], ["Rh", 2.207, 7.68, 17.014], ["Rh", 4.386, 6.143, 17.231], ["Rh", -0.015, 4.588, 17.448], ["Rh", 2.189, 3.054, 17.65], ["Rh", 4.396, 1.538, 17.877], ["Rh", 0.009, 0.004, 18.142], ["Rh", 0.0, 7.111, 18.439], ["Rh", 2.185, 5.573, 18.666], ["Rh", 4.378, 4.034, 18.872], ["Rh", 0.0, 2.501, 19.088], ["Rh", 2.2, 0.97, 19.342], ["Rh", 2.198, 8.083, 19.63], ["Rh", 4.388, 6.548, 19.867], ["Rh", -0.008, 5.009, 20.095], ["Rh", 2.19, 3.476, 20.311], ["Rh", 4.391, 1.948, 20.546], ["Rh", 0.005, 0.417, 20.801], ["Rh", 0.003, 7.525, 21.074], ["Rh", 2.191, 5.989, 21.311], ["Rh", 4.384, 4.456, 21.535], ["Rh", -0.001, 2.921, 21.764], ["Rh", 2.194, 1.392, 22.009], ["Rh", 2.196, 8.504, 22.266], ["Rh", 4.384, 6.967, 22.504], ["Rh", -0.005, 5.429, 22.741], ["Rh", 2.191, 3.899, 22.97], ["Rh", 4.384, 2.371, 23.208], ["Rh", -0.002, 0.841, 23.465], ["Rh", -0.003, 7.946, 23.714], ["Rh", 2.189, 6.41, 23.958], ["Rh", 4.386, 4.878, 24.191]], "upper_crystal": {"fills_the_heights_above_A": 24.305, "vectors_A": [[6.5829, 0.0, 0.0], [-2.1943, 8.6389, 0.0], [2.1943, -1.5327, 0.2413]], "atoms_A": [["Rh", 0.0, 0.0, 18.151]]}}, "notes_on_the_results": {"doubts": ["In the transmission's longer slab r²SCAN leaves a force of 0.10 eV/Å on a relaxed atom."]}, "run_times": ["r²SCAN relaxation between two leads, in our DFT code (158 atoms): 22 s on one H200.", "r²SCAN transmission in our DFT code (224 atoms): 1,909 s on one H200.", "PBEsol transmission in our DFT code (224 atoms): 623 s on one H200.", "transmission in our DFT code, with no result as it passed its time limit: 7,204 s on one H200.", "LAK transmission in our DFT code, in which at least one calculation stopped for want of memory (224 atoms): 510 s on 32 vCPUs (AMD EPYC).", "LAK transmission in our DFT code (224 atoms): 206 s on one H200."]}